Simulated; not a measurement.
{"formula": "Sc5HfRh4", "space_group": "P4/mmm", "property": "orbital make-up of the electronic states", "method": {"name": "r²SCAN, with Löwdin's projections of the states", "program": "our DFT code", "known_error": "In our tests on 61 crystals, our DFT code and VASP agreed within 0.05 eV on a centre and 1 point on a share nine times in ten, but another choice of orbitals often changes a share by 10 to 60% of itself, and typically moves a centre by 0.1 eV, or by 0.3 for an early metal's d and 0.7 for a metal's p."}, "notes": ["Our DFT code projects the states on free atoms' orbitals, made orthogonal by Löwdin's method, and our own script averages over energy, so counts and shares are approximate.", "A shell's centre is the mean energy of the middle 80% of its filled states, over all its element's atoms, and its marks are the means around their 10% and 90% points. Its count includes its share of the bonds, so a formally empty shell has one too.", "Energies are from the Fermi level, and states are counted down to −12 eV, or −17 for Sc 3d and Hf 5d. A shell may have gaps between its marks, so its centre is a mean and needn't be a level. Weight in a distant band can pull a mark far out, and the centre too.", "Densities of states are of both spins, and are converged to about 5%, except beside narrow peaks and in dips. Those at the Fermi level are averaged over about 0.1 eV, so beside a steep edge they take in its tail.", "The rest of the states lies in shells that aren't named, such as most elements' outer s, or in no orbital, as between the atoms. Most metals' empty p shells aren't projected on, so their neighbours' counts and shares take in part of that weight.", "The d shell of Sc is wide enough to take in part of the neighbours' states, so its weight in the filled states and at the Fermi level can be too high.", "These states are calculated without spin–orbit coupling, which would split Hf 5d."], "caution": "The crystal's structure or ground state is in some doubt; see the notes after the results.", "values": {"filled_shells": {"Sc 3d": {"electrons_per_atom": 1.8, "centre_eV": -2.37, "lower_mark_eV": -4.1, "upper_mark_eV": -0.5}, "Hf 5d": {"electrons_per_atom": 3.2, "centre_eV": -1.03, "lower_mark_eV": -2.7, "upper_mark_eV": -0.2}, "Rh 4d": {"electrons_per_atom": 8.4, "centre_eV": -2.91, "lower_mark_eV": -4.0, "upper_mark_eV": -1.7}}, "states_at_the_fermi_level_per_eV_per_atom": 0.53, "mean_states_per_eV_per_atom_in_ranges_from_the_fermi_level": {"−1.5 to 0 eV": 0.57, "−0.3 to 0 eV": 0.52, "0 to 0.3 eV": 0.56, "0 to 1.5 eV": 0.82}, "shares_at_the_fermi_level_percent": {"Sc 3d": 40, "Hf 5d": 21, "Rh 4d": 19, "the rest": 21}, "states_at_the_fermi_level_per_eV_per_atom_of_its_element": {"Sc 3d": 0.42, "Hf 5d": 1.1, "Rh 4d": 0.25}}, "structure": {"cell": {"a": 3.212, "c": 17.3}, "sites": [["Sc", "1a", 0, 0, 0], ["Sc", "2g", 0, 0, 0.186], ["Sc", "2g", 0, 0, 0.3711], ["Hf", "1d", 0.5, 0.5, 0.5], ["Rh", "2h", 0.5, 0.5, 0.0929], ["Rh", "2h", 0.5, 0.5, 0.2782]], "relaxed_in": "r²SCAN", "starting_structure": "a calculated one from the Alexandria database"}, "ground_state": {"method": "r²SCAN", "program": "our DFT code", "energy_above_hull_meV_per_atom": 39, "magnetic_order": "antiferromagnetic", "kind_of_order_is_decided_in_this_method": false}, "notes_on_the_results": {"notes": ["Within 1.5 eV of the Fermi level the density of states, per eV and atom and averaged over about 0.1 eV, is highest (1.13) at the upper end of that range. Within 1.5 eV of the Fermi level it is lowest (0.50) at −0.15 eV.", "The remaining notes are on the crystal's structure and ground state.", "The magnetic order is undecided, since the lowest states are too close to rank with confidence. Only some starts reach its moments, and DFT often gives such a metal moments that the real one lacks, so this one's may not be real."]}, "run_times": {"this_property": ["Our DFT code, r²SCAN single point with density of states, 4 runs (20 atoms, 15×15×15 k-mesh for the density of states, spin-polarised): from 2.4 min (8×8×8 k-mesh) to 7.8 min (12×12×12 k-mesh) on 16 vCPUs (AMD EPYC), summing to 20 min."]}}